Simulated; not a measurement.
{"formula": "Ba3ZrRu2O9", "space_group": "P6_3/mmc", "property": "a calculation that gave no result", "of": {"calculation": "the dielectric response"}, "method": {"name": "the dielectric response, for the crystal as relaxed in r²SCAN", "program": "dft"}, "notes": ["Those differ slightly, which adds to the error of any difference between the runs, and can by itself fail a check.", "Perturbation theory here doesn't take r²SCAN with spin. So this calculation moves atoms for the vibrations and the Born charges, and takes the electronic permittivity from HSE06, or failing that from PBEsol. It also repeats the whole in PBEsol, for comparison. But where the gap on the k-mesh is under 0.3 eV, it first relaxes the crystal again, with a U or in PBEsol, and in PBEsol perturbation theory gives everything.", "The remaining notes are on the crystal's structure and ground state.", "Without a U, r²SCAN can turn an insulating oxide or halide with moments into a metal.", "r²SCAN can give a metal moments that are too large, or that the real one lacks, and can choose the wrong order."], "caution": "The crystal's structure or ground state is in some doubt; see the notes after the results.", "structure": {"cell": {"a": 5.804, "c": 14.29}, "sites": [["Ba", "2b", 0, 0, 0.25], ["Ba", "4f", "1/3", "2/3", 0.0922], ["Zr", "2a", 0, 0, 0], ["Ru", "4f", "1/3", "2/3", 0.6637], ["O", "6h", 0.5105, 0.021, 0.25], ["O", "12k", 0.1704, 0.3408, 0.5833]], "relaxed_in": "r²SCAN", "starting_structure": "a measured one from the Crystallography Open Database"}, "ground_state": {"method": "r²SCAN", "program": "dft", "energy_above_hull_meV_per_atom": 6, "magnetic_order": "ferromagnetic", "kind_of_order_is_decided_in_this_method": false}, "notes_on_the_results": {"notes": ["It was stopped before it finished.", "The remaining notes are on the crystal's structure and ground state.", "The magnetic order is undecided, since the lowest states are too close to rank with confidence.", "The Ru ions lie on a symmetry axis and, by a rough count from the net moment, may have their d level partly filled. Uniform strains that split it led to no clearly lower state, but no run started from a Jahn–Teller distortion that alternates from ion to ion. So r²SCAN could have missed a gap that needs such a distortion, or an order of the orbitals or charges.", "The ground state leaves out spin–orbit coupling, which is strong on Ru, and can change or remove the moments, and with them the order and any gap."]}, "run_times": {"this_calculation": ["PBEsol+U single point, 3 runs (30 atoms, 32 k-points, spin-polarised): 38 s to 4.6 min each on 4 vCPUs (AMD EPYC), summing to 6.8 min.", "PBEsol+U single point (30 atoms, 32 k-points, spin-polarised): 4.1 min on 16 vCPUs (AMD EPYC).", "PBEsol+U search for the lowest filling of the orbitals, 2 runs (30 atoms, 9 k-points, spin-polarised, light settings): 14 min each on 4 vCPUs (AMD EPYC).", "PBEsol+U single point, 2 runs (30 atoms, spin-polarised): 63 s (32 k-points) and 63 s (24 k-points) on 4 vCPUs (AMD EPYC).", "PBEsol+U single point (30 atoms, 128 k-points, spin-polarised): 50 s on 16 vCPUs (AMD EPYC).", "PBEsol+U relaxation, 4 runs (30 atoms, spin-polarised): from 59 s (50 k-points, 5 steps) to 2.4 min (42 k-points, 13 steps) on 16 vCPUs (AMD EPYC), summing to 5.7 min.", "PBEsol+U single point with band energies, 3 runs (30 atoms, 147 k-points, spin-polarised): from 48 s (bands at 7 k-points) to 81 s (bands at 79 k-points) on 16 vCPUs (AMD EPYC), summing to 3.0 min.", "PBEsol+U DFPT Γ-point phonons, permittivity and Born charges with their ground state, unfinished (30 atoms, 147 k-points, spin-polarised): 6.3 h on 32 vCPUs (Intel Xeon).", "Together these used 206 vCPU-hours."]}}